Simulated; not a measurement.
{"formula": "Mn2GaAl", "space_group": "Pmmm", "property": "magnetic ground state among collinear orders", "method": {"name": "r²SCAN", "program": "dft", "known_error": "On metals of V to Ni other than oxides and halides in our tests, it told rightly whether a magnet has a net moment or is an antiferromagnet in 82 of 96, made strong magnets' net moments 14% too large on average, and gave moments to 13 of 22 that have no magnetic order. Its competing phases and elements may have used one too. Put on one zero, their energies agreed within 0.13 meV per atom in nine of ten, but about one magnetic run in fifty ended in another state."}, "notes": ["The moments are spins alone, and a site's is that within a sphere whose radius is about 0.4 of its atom's shortest bond.", "Plain r²SCAN's moments in the antiferromagnetic metals that we tested were about right where the measured ones are large, but 1 to 2 μB too high where those are about 2 μB or less. Plain r²SCAN also gives moments, small or large, to many metals that have no magnetic order.", "r²SCAN's large moments on Mn made several metals' volumes over 5% too large in our tests."], "caution": "Some of these results are doubtful; see the notes after them.", "structure": {"cell": {"a": 2.784, "b": 3.63, "c": 5.54}, "sites": [["Mn", "2q", 0, 0, 0.2501], ["Ga", "1f", 0.5, 0.5, 0], ["Al", "1h", 0.5, 0.5, 0.5]], "relaxed_in": "r²SCAN", "starting_structure": "a calculated one from the Alexandria database"}, "values": {"magnetic_order": "antiferromagnetic", "kind_of_order_is_decided_in_this_method": true, "net_moment_μB_per_formula_unit": 0.0, "site_moments_μB": {"Mn": [3.31, -3.31]}, "list_of_orders": [{"order": "the ground state's order (spins opposed in none of the Mn–Mn pairs at 2.78 Å and all at 3.63 Å)", "energy_meV_per_magnetic_atom": -94}, {"order": "spins opposed in 1/4 of the Mn–Mn pairs at 2.78 Å and all at 3.63 Å", "energy_meV_per_magnetic_atom": -63}, {"order": "parallel spins", "energy_meV_per_magnetic_atom": 0}, {"order": "spins opposed in 3/4 of the Mn–Mn pairs at 2.78 Å and none at 3.63 Å", "energy_meV_per_magnetic_atom": 46}]}, "ground_state": {"method": "r²SCAN", "program": "dft", "energy_above_hull_meV_per_atom": 0}, "notes_on_the_results": {"notes": ["By their coarse meshes of k-points, the list's energies can be several meV off.", "The crystal's relaxation began in space group P4/mmm with 4 atoms in the primitive cell, and didn't keep that symmetry.", "Spins are parallel out to 2.78 Å, and opposed in all of the Mn–Mn pairs at 3.63 Å and in none at 3.93 Å. The spins form alternating (010) layers, 3.6 Å apart. In the usual tetragonal axes of the undistorted crystal, they are (100) layers.", "This is the lowest state found from 37 collinear starts. The list's distances and energies, per Mn, are from rougher runs with fewer k-points, on one structure close to the final one. With the two compared states relaxed and with the full k-points, this state lies 58 meV per Mn below parallel spins. The list leaves out further states, from +17.2 up.", "Parallel spins gain 119 meV per Mn by a distortion that changes the crystal's symmetry, to which an opposed order led, and the comparison allows for that."]}}